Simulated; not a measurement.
{"formula": "ScZrPtZn", "space_group": "Pmmm", "property": "orbital make-up of the electronic states", "method": {"name": "r²SCAN, with Löwdin's projections of the states", "program": "our DFT code", "known_error": "In our tests on 61 crystals, our DFT code and VASP agreed within 0.05 eV on a centre and 1 point on a share nine times in ten, but another choice of orbitals often changes a share by 10 to 60% of itself, and typically moves a centre by 0.1 eV, or by 0.3 for an early metal's d and 0.7 for a metal's p."}, "notes": ["Our DFT code projects the states on free atoms' orbitals, made orthogonal by Löwdin's method, and our own script averages over energy, so counts and shares are approximate.", "A shell's centre is the mean energy of the middle 80% of its filled states, over all its element's atoms, and its marks are the means around their 10% and 90% points. Its count includes its share of the bonds, so a formally empty shell has one too.", "In our tests against measurement (in arXiv:1505.05245 and arXiv:2007.11150), r²SCAN put the d states of Zn and Cd 1.6 to 3.2 eV too high.", "Energies are from the Fermi level, and states are counted down to −12 eV, or −17 for Sc 3d, Zr 4d and Zn 3d. A shell may have gaps between its marks, so its centre is a mean and needn't be a level. Weight in a distant band can pull a mark far out, and the centre too.", "Densities of states are of both spins, and are converged to about 5%, except beside narrow peaks and in dips. Those at the Fermi level are averaged over about 0.1 eV, so beside a steep edge they take in its tail.", "The rest of the states lies in shells that aren't named, such as most elements' outer s, or in no orbital, as between the atoms. Most metals' empty p shells aren't projected on, so their neighbours' counts and shares take in part of that weight.", "The d shell of Sc is wide enough to take in part of the neighbours' states, so its weight in the filled states and at the Fermi level can be too high.", "These states are calculated without spin–orbit coupling, which would split Pt 5d."], "structure": {"cell": {"a": 3.396, "b": 4.61, "c": 4.663}, "sites": [["Sc", "1a", 0, 0, 0], ["Zr", "1g", 0, 0.5, 0.5], ["Pt", "1d", 0.5, 0, 0.5], ["Zn", "1f", 0.5, 0.5, 0]], "relaxed_in": "r²SCAN", "starting_structure": "a calculated one from the Alexandria database"}, "values": {"filled_shells": {"Sc 3d": {"electrons_per_atom": 1.9, "centre_eV": -2.34, "lower_mark_eV": -5.2, "upper_mark_eV": -0.3}, "Zr 4d": {"electrons_per_atom": 3.3, "centre_eV": -2.49, "lower_mark_eV": -5.3, "upper_mark_eV": -0.4}, "Pt 5d": {"electrons_per_atom": 8.9, "centre_eV": -4.0, "lower_mark_eV": -4.9, "upper_mark_eV": -2.6}, "Zn 3d": {"electrons_per_atom": 9.9, "centre_eV": -7.53, "lower_mark_eV": -7.6, "upper_mark_eV": -7.4}}, "states_at_the_fermi_level_per_eV_per_atom": 0.55, "mean_states_per_eV_per_atom_in_ranges_from_the_fermi_level": {"−1.5 to 0 eV": 0.58, "−0.3 to 0 eV": 0.57, "0 to 0.3 eV": 0.59, "0 to 1.5 eV": 1.01}, "shares_at_the_fermi_level_percent": {"Zr 4d": 38, "Sc 3d": 31, "Pt 5d": 12, "the rest": 18}, "states_at_the_fermi_level_per_eV_per_atom_of_its_element": {"Sc 3d": 0.69, "Zr 4d": 0.84, "Pt 5d": 0.27, "Zn 3d": 0.008}}, "ground_state": {"method": "r²SCAN", "program": "our DFT code", "energy_above_hull_meV_per_atom": 71, "magnetic_order": "none"}, "notes_on_the_results": {"notes": ["Within 1.5 eV of the Fermi level the density of states, per eV and atom and averaged over about 0.1 eV, is highest (1.48) at +0.80 eV. Within 1.5 eV of the Fermi level it is lowest (0.50) at −0.45 eV."]}, "run_times": {"this_property": ["Our DFT code, r²SCAN single point with density of states (4 atoms, 704 k-points, 3,724-point k-mesh for the density of states): 39 s on 4 vCPUs (AMD EPYC)."]}}